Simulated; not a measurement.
{"material": "amorphous SiO₂/largely crystalline HfO₂ with an oxide layer of 75% La and 25% Zr", "family": "dipole layers between amorphous silica and largely crystalline hafnia", "design": {"dopant": "La", "codopant": "Zr", "share": 25}, "added_cations_1e14_per_cm2": {"La": 5.44, "Zr": 1.81}, "method": "Learned potentials made this structure. NEP89 quenched the two films, and PET-MAD relaxed them, and then, with every mass set to 25 u, melted the middle of the stack at 5000 K, held it at 3200 K for 4.5 ps, cooled it to 1400 K in 9 ps and then to 100 K, and relaxed it. r²SCAN at 500 eV (PAW, Γ point, dipole correction) then relaxed it for up to 12 steps, towards 0.12 eV/Å. Atoms tagged 0 stayed where the potentials put them, and those tagged 2 moved as one body. The undoped stacks' and crystalline oxides' values were calculated beforehand in the DFT code, with the same PAW files. A threshold shift is the vacuum step of a blank, which is the same stack with a layer of HfO₂, less this stack's.", "check_against_measurements": "This method missed its check: for six elements, differences between mean shifts were 0.32 V off, where 0.25 was allowed and predicting no change gives 0.44. That supports a large change's direction, and not its size. The other quantities are unchecked. No measured shift was compared for Zr.", "limits": "There is no silicon channel, gate metal or fixed charge, and the layer was put at the interface by hand. The potentials have no explicit long-range electrostatics. PET-MAD's energies favour large dipoles more than r²SCAN's do, so it probably exaggerates differences between layers. The slab's free faces can set its gap. The melt's height is fixed by an assumed volume for each oxide, which the added thickness mostly repeats.", "note": "This is one small glass. Its step scatters from glass to glass by 0.6 to 1.2 V, depending on the layer, so only the mean of many is a prediction. A state's shares are as the DFT code divides it among the atoms, and another division would give other shares.", "zero_of_the_shifts": "The blank only adds HfO₂ to HfO₂, which should shift nothing, yet its vacuum step lies 0.26 ± 0.05 V from that of the stack with no layer, for an unknown cause. So the zero of these shifts is unsure by about that much, and those from the blank were mostly more negative than the measured ones.", "threshold_shift_of_all_cells_V": {"mean": -0.582, "standard_error": 0.071, "cells": 128, "mean_from_the_stack_with_no_layer": -0.317}, "r2SCAN": {"vacuum_step_hafnia_less_silica_eV": -1.258, "slab_gap_eV": 4.424, "highest_filled_state_shares": {"O": 0.91, "Si": 0.0, "Hf": 0.02, "La": 0.06, "Zr": 0.0}, "lowest_empty_state_shares": {"O": 0.39, "Si": 0.02, "Hf": 0.26, "La": 0.08, "Zr": 0.24}, "threshold_shift_V": -0.386, "largest_force_left_eV_per_angstrom": 0.101, "dopants": {"La": {"effective_coordination_number": 5.42, "oxygen_bond_angstrom": 2.453, "share_of_its_oxygens_on_Si": 0.29, "share_of_its_oxygens_on_Hf": 0.68}, "Zr": {"effective_coordination_number": 5.31, "oxygen_bond_angstrom": 2.082, "share_of_its_oxygens_on_Si": 0.55, "share_of_its_oxygens_on_Hf": 0.18}}, "Si_O_Si_bridges": 42, "oxygens_on_one_Si": 12, "O_O_bonds": 0}, "structure_from_the_learned_potentials": {"cell_angstrom": [10.5, 10.5, 30.0], "elements": "O O O O O O Si Si Si O O O Si O Si Si Si Si O O O O O Si O O O Si O O Si O O O Si O O O Si O O Si O O O O O Si Si O Si O O O O O Si O O Si O Si O Si Si Si O O Si O O O O Hf Hf O Hf Hf O O Hf O O O Hf O O O O O O O Hf O Hf O O O O O Hf Hf O O O Hf Hf Hf O Hf O Hf O O O Hf O Hf O O O O O Hf O O O O O Hf O O Hf O Hf O O O Hf O O Hf Hf O O O La O O La O O O O O Zr La O La O Zr O La O La", "tags": "110011000000110100011000011101011011011011000001000010111000010101010111122221121222212121222121212221222112111121121212212111122212111111112212111111111111111111111", "positions_angstrom": [[2.207, 6.819, 12.686], [3.138, 5.234, 10.811], [2.245, 6.961, 6.259], [9.739, 0.756, 5.472], [8.881, 3.824, 11.846], [5.806, 10.378, 10.885], [4.377, 3.445, 7.04], [8.325, 4.834, 6.82], [2.793, 5.748, 7.187], [3.972, 4.904, 6.408], [1.731, 2.239, 9.11], [9.006, 8.667, 5.8], [2.022, 0.833, 10.031], [1.976, 1.05, 11.676], [6.05, 4.673, 9.048], [6.439, 0.548, 12.223], [5.438, 9.182, 6.876], [8.047, 7.608, 6.597], [8.058, 1.578, 7.243], [3.242, 4.512, 13.346], [3.788, 7.777, 10.765], [2.16, 9.079, 8.009], [0.265, 2.458, 7.049], [9.608, 6.411, 8.831], [4.755, 3.789, 8.6], [6.942, 3.883, 10.118], [4.789, 7.248, 13.118], [2.866, 7.024, 16.555], [3.973, 8.956, 6.201], [9.131, 6.026, 13.091], [6.451, 1.424, 7.121], [7.14, 1.981, 11.914], [2.372, 0.446, 14.474], [10.213, 9.863, 7.679], [9.745, 5.21, 11.84], [0.797, 4.756, 12.031], [1.187, 9.284, 5.602], [5.525, 6.02, 9.784], [2.935, 10.154, 15.82], [9.506, 5.06, 7.933], [9.506, 6.049, 10.42], [2.33, 5.256, 12.239], [5.422, 9.258, 8.519], [1.712, 4.614, 7.659], [3.032, 2.526, 6.926], [6.487, 8.022, 6.47], [5.645, 2.652, 6.408], [3.94, 6.379, 9.973], [9.346, 2.083, 6.383], [3.34, 6.514, 8.5], [2.411, 8.58, 6.474], [6.914, 4.845, 7.667], [7.525, 9.96, 12.792], [8.411, 7.38, 8.206], [0.951, 10.04, 9.872], [6.932, 9.3, 18.506], [1.814, 0.011, 12.965], [0.404, 7.352, 8.603], [8.251, 6.157, 5.883], [1.647, 2.975, 7.681], [6.047, 0.08, 6.317], [3.455, 7.827, 12.375], [5.942, 1.275, 8.653], [7.269, 3.573, 11.668], [10.173, 9.781, 6.058], [5.126, 0.089, 9.436], [8.738, 3.546, 5.899], [3.554, 0.438, 9.62], [0.667, 8.96, 8.623], [2.422, 8.535, 15.967], [1.495, 6.178, 16.801], [2.235, 0.492, 17.011], [4.056, 1.788, 18.961], [2.053, 4.497, 22.996], [9.05, 4.491, 23.002], [0.301, 0.356, 22.704], [0.307, 7.081, 24.097], [7.175, 8.33, 20.319], [5.506, 9.578, 20.85], [7.304, 5.606, 22.717], [0.27, 2.878, 20.316], [7.304, 0.357, 22.711], [5.556, 5.937, 24.528], [0.286, 3.077, 22.513], [3.803, 1.828, 24.097], [0.417, 4.265, 18.705], [2.051, 0.688, 24.514], [2.033, 4.394, 20.82], [5.55, 3.125, 24.481], [2.005, 9.582, 20.855], [2.062, 8.381, 24.46], [3.82, 8.33, 22.508], [0.298, 1.829, 24.096], [0.553, 1.725, 18.505], [3.811, 7.083, 24.096], [6.093, 1.563, 17.324], [9.057, 8.378, 24.474], [7.853, 6.752, 19.319], [2.057, 5.941, 24.52], [2.045, 3.127, 24.463], [5.557, 9.742, 22.992], [0.393, 8.315, 20.38], [9.053, 0.683, 24.522], [3.806, 0.357, 22.702], [5.561, 8.379, 24.472], [5.605, 1.401, 15.202], [5.505, 0.224, 18.836], [5.556, 4.492, 23.004], [3.804, 2.682, 16.019], [3.621, 3.135, 20.429], [6.619, 1.315, 19.948], [7.479, 2.975, 20.435], [5.548, 0.682, 24.519], [3.278, 4.16, 18.557], [0.058, 6.784, 19.066], [7.3, 1.829, 24.104], [9.128, 4.391, 20.822], [9.052, 9.742, 22.995], [4.546, 10.233, 15.914], [9.06, 5.935, 24.526], [3.811, 3.078, 22.515], [9.05, 9.092, 20.803], [3.808, 5.605, 22.712], [2.001, 0.322, 19.074], [4.012, 6.276, 15.714], [2.169, 7.041, 20.482], [5.521, 3.869, 20.751], [9.044, 3.126, 24.479], [7.299, 3.076, 22.519], [2.055, 9.746, 22.988], [8.681, 8.377, 14.767], [0.303, 5.603, 22.711], [3.847, 8.217, 20.332], [9.818, 10.269, 16.232], [4.881, 3.246, 17.527], [5.434, 7.179, 19.927], [2.022, 1.78, 20.581], [0.587, 9.392, 18.703], [1.915, 5.688, 19.013], [3.746, 9.642, 18.892], [0.301, 8.328, 22.511], [7.309, 7.082, 24.103], [9.045, 5.284, 18.751], [7.31, 8.327, 22.514], [3.414, 7.074, 18.113], [5.312, 0.853, 13.33], [1.422, 2.838, 16.634], [6.014, 3.48, 15.118], [8.017, 3.54, 18.548], [6.03, 6.95, 17.389], [5.924, 4.881, 17.535], [9.739, 2.903, 16.088], [7.569, 0.996, 15.179], [6.626, 6.21, 14.904], [8.854, 5.956, 16.854], [5.007, 5.092, 14.238], [10.202, 8.027, 16.749], [0.241, 10.252, 13.24], [8.291, 4.466, 15.1], [9.158, 1.779, 20.375], [9.025, 10.262, 14.368], [2.843, 9.282, 12.664], [8.727, 1.322, 17.621], [6.444, 4.557, 12.676], [7.251, 7.502, 13.087]]}, "structure_after_r2SCAN": {"cell_angstrom": [10.5, 10.5, 30.0], "elements": "O O O O O O Si Si Si O O O Si O Si Si Si Si O O O O O Si O O O Si O O Si O O O Si O O O Si O O Si O O O O O Si Si O Si O O O O O Si O O Si O Si O Si Si Si O O Si O O O O Hf Hf O Hf Hf O O Hf O O O Hf O O O O O O O Hf O Hf O O O O O Hf Hf O O O Hf Hf Hf O Hf O Hf O O O Hf O Hf O O O O O Hf O O O O O Hf O O Hf O Hf O O O Hf O O Hf Hf O O O La O O La O O O O O Zr La O La O Zr O La O La", "tags": "110011000000110100011000011101011011011011000001000010111000010101010111122221121222212121222121212221222112111121121212212111122212111111112212111111111111111111111", "positions_angstrom": [[2.208, 6.986, 12.581], [3.177, 5.312, 10.816], [2.245, 6.961, 6.259], [9.739, 0.756, 5.472], [8.896, 3.922, 11.878], [5.785, 10.425, 10.864], [4.377, 3.445, 7.04], [8.325, 4.834, 6.82], [2.793, 5.748, 7.187], [3.972, 4.904, 6.408], [1.731, 2.239, 9.11], [9.006, 8.667, 5.8], [2.031, 0.84, 9.983], [2.041, 1.171, 11.585], [6.05, 4.673, 9.048], [6.434, 0.675, 12.147], [5.438, 9.182, 6.876], [8.047, 7.608, 6.597], [8.058, 1.578, 7.243], [3.237, 4.724, 13.375], [3.784, 7.882, 10.644], [2.16, 9.079, 8.009], [0.265, 2.458, 7.049], [9.608, 6.411, 8.831], [4.755, 3.789, 8.6], [7.026, 3.932, 10.061], [4.835, 7.348, 12.923], [3.003, 7.422, 16.38], [3.973, 8.956, 6.201], [9.211, 6.165, 13.068], [6.451, 1.424, 7.121], [7.092, 2.125, 11.856], [2.561, 0.726, 14.296], [10.213, 9.863, 7.679], [9.778, 5.293, 11.842], [0.83, 4.846, 12.01], [1.187, 9.284, 5.602], [5.54, 6.038, 9.759], [3.067, 10.537, 15.697], [9.506, 5.06, 7.933], [9.486, 6.101, 10.421], [2.344, 5.4, 12.22], [5.422, 9.258, 8.519], [1.712, 4.614, 7.659], [3.032, 2.526, 6.926], [6.487, 8.022, 6.47], [5.645, 2.652, 6.408], [3.97, 6.438, 9.952], [9.346, 2.083, 6.383], [3.34, 6.514, 8.5], [2.411, 8.58, 6.474], [6.914, 4.845, 7.667], [7.6, 10.151, 12.649], [8.411, 7.38, 8.206], [0.955, 10.043, 9.87], [6.992, 9.694, 18.174], [1.93, 0.173, 12.885], [0.404, 7.352, 8.603], [8.251, 6.157, 5.883], [1.647, 2.975, 7.681], [6.047, 0.08, 6.317], [3.48, 7.962, 12.252], [5.942, 1.275, 8.653], [7.288, 3.704, 11.632], [10.173, 9.781, 6.058], [5.112, 0.093, 9.414], [8.738, 3.546, 5.899], [3.542, 0.427, 9.54], [0.667, 8.96, 8.623], [2.562, 8.931, 15.817], [1.637, 6.56, 16.578], [2.3, 0.936, 16.792], [4.174, 2.207, 18.723], [2.125, 4.977, 22.698], [9.122, 4.97, 22.704], [0.374, 0.835, 22.406], [0.379, 7.56, 23.799], [7.257, 8.8, 20.033], [5.579, 10.06, 20.534], [7.377, 6.086, 22.419], [0.357, 3.322, 20.05], [7.377, 0.836, 22.413], [5.628, 6.416, 24.23], [0.358, 3.557, 22.215], [3.875, 2.307, 23.799], [0.506, 4.706, 18.44], [2.124, 1.167, 24.216], [2.116, 4.855, 20.54], [5.622, 3.605, 24.183], [2.076, 10.039, 20.581], [2.134, 8.86, 24.162], [3.893, 8.809, 22.211], [0.37, 2.308, 23.798], [0.629, 2.162, 18.282], [3.884, 7.562, 23.798], [6.213, 1.995, 17.066], [9.129, 8.857, 24.176], [7.947, 7.217, 19.045], [2.13, 6.42, 24.222], [2.117, 3.607, 24.165], [5.629, 10.222, 22.694], [0.468, 8.767, 20.095], [9.125, 1.162, 24.224], [3.878, 0.836, 22.404], [5.634, 8.858, 24.174], [5.704, 1.761, 15.013], [5.57, 0.626, 18.511], [5.628, 4.971, 22.707], [3.88, 3.072, 15.814], [3.7, 3.575, 20.136], [6.793, 1.712, 19.564], [7.545, 3.39, 20.139], [5.62, 1.162, 24.222], [3.366, 4.582, 18.282], [0.144, 7.212, 18.815], [7.373, 2.308, 23.806], [9.183, 4.851, 20.539], [9.124, 10.221, 22.697], [4.673, 10.634, 15.9], [9.132, 6.415, 24.228], [3.883, 3.558, 22.218], [9.126, 9.564, 20.507], [3.881, 6.084, 22.414], [2.079, 0.76, 18.836], [4.136, 6.684, 15.53], [2.236, 7.5, 20.237], [5.61, 4.285, 20.439], [9.116, 3.605, 24.182], [7.371, 3.555, 22.221], [2.127, 10.226, 22.691], [8.749, 8.675, 14.59], [0.375, 6.083, 22.413], [3.927, 8.645, 20.046], [9.83, 10.583, 16.052], [4.998, 3.671, 17.277], [5.542, 7.622, 19.729], [2.112, 2.239, 20.333], [0.665, 9.835, 18.436], [2.002, 6.12, 18.789], [3.802, 10.061, 18.611], [0.373, 8.808, 22.213], [7.381, 7.562, 23.805], [9.138, 5.719, 18.53], [7.383, 8.806, 22.216], [3.531, 7.481, 17.935], [5.31, 0.944, 13.254], [1.535, 3.312, 16.401], [6.064, 3.816, 14.96], [8.142, 3.956, 18.258], [6.208, 7.382, 17.13], [6.065, 5.283, 17.259], [9.87, 3.221, 15.848], [7.659, 1.391, 14.911], [6.694, 6.551, 14.716], [8.943, 6.368, 16.63], [5.052, 5.427, 14.082], [10.318, 8.366, 16.48], [0.364, 10.418, 13.194], [8.318, 4.722, 15.053], [9.252, 2.23, 20.164], [9.083, 10.57, 14.19], [2.929, 9.421, 12.589], [8.846, 1.659, 17.469], [6.46, 4.766, 12.534], [7.384, 7.724, 12.918]]}, "run_times": ["melt and quench of 2 cells with the learned potential PET-MAD, 64 runs (165 atoms): 2,070 to 5,464 s each on 4 vCPUs (AMD EPYC, Intel Xeon).", "r²SCAN relaxation, 128 runs (165 atoms): 116 to 907 s each on 16 vCPUs (AMD EPYC, Intel Xeon).", "HSE06 single point, 4 runs (165 atoms): 551 to 879 s each on 16 vCPUs (AMD EPYC, Intel Xeon)."]}